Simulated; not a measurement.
{"formula": "Sr3PdGa10O20", "space_group": "C2/m", "property": "vacancy", "of": {"defect": "O vacancy", "site": ["O", "4i", 0.4326, 0, 0.6019], "charge": 0}, "method": {"name": "r²SCAN supercell, relaxed in a fixed cell", "program": "dft", "known_error": "In 25 pure metals the vacancy's energy was 0.3 eV from the measured one on average and up to 1.1 eV off, and O's in twelve oxides 0.8 eV and up to 1.9; no alloy or metallic compound was checked, and of magnetic compounds only two oxides, whose O vacancies were 0.3 and 0.9 eV too high."}, "notes": ["It is in a supercell of 102 atoms that repeats every 11.6 Å.", "In the compound the chemical potential of O is at most its element's, and wherever it is lower, the vacancy costs less by as much.", "Only the neutral defect was calculated, though in a crystal with a gap a charged one may cost less.", "An element's sites are numbered in the order in which the structure lists them.", "The remaining notes are on the crystal's structure and ground state.", "In our tests on compounds of Rh, Ir, Pd, Pt or Au with oxygen or a halogen, the gap in r²SCAN was typically 30 to 50% narrower than HSE06's, which may itself be too wide."], "structure": {"cell": {"a": 15.509, "b": 11.621, "c": 5.153, "beta": 108.75}, "sites": [["Sr", "2a", 0, 0, 0], ["Sr", "4i", 0.2749, 0, 0.291], ["Pd", "2b", 0, 0.5, 0], ["Ga", "4h", 0, 0.3672, 0.5], ["Ga", "8j", 0.1385, 0.2838, 0.168], ["Ga", "8j", 0.1424, 0.1361, 0.6549], ["O", "4i", 0.0943, 0, 0.4948], ["O", "4i", 0.4326, 0, 0.6019], ["O", "8j", 0.0752, 0.382, 0.8876], ["O", "8j", 0.0802, 0.2528, 0.4248], ["O", "8j", 0.1408, 0.1407, 0.011], ["O", "8j", 0.2407, 0.3632, 0.3493]], "relaxed_in": "r²SCAN", "starting_structure": "a guess, made by putting other elements into another crystal's structure, and relaxing or resizing it with learned potentials"}, "values": {"formation_energy_with_its_atom_put_in_its_element_eV": 2.79, "the_same_with_no_atom_moved_eV": 4.01, "element_as": "O₂ molecules", "change_of_net_moment_muB": 0.0}, "ground_state": {"method": "r²SCAN", "program": "dft", "energy_above_hull_meV_per_atom": 0, "magnetic_order": "none"}, "notes_on_the_results": {"notes": ["Of the sites that DFT relaxed, the cheapest is O2.", "Relaxing moves the nearest atoms: 1 Pd by 0.19 Å inwards; 2 Ga by 0.19 Å outwards.", "The crystal's gap in r²SCAN is 2.45 eV, and the vacancy leaves 2.0 electrons in it, about 0.4 eV above the valence band, and 2.0 electrons in it, about 1.3 eV above the valence band. Its empty levels lie down to about 0.2 eV under the conduction band, and further filled levels lie up to about 0.2 eV above the valence band.", "A learned potential (PET-OMat) gave DFT its first guesses, and found no other low minimum by pushing the atoms around this vacancy. Also relaxed: O3, 0.22 eV higher (its largest move is O's 0.32 Å and its shortest new contact is Ga–Pd at 2.68 Å); O6, 1.10 eV higher (its largest move is Sr's 0.48 Å, its shortest new contact is Ga–Ga at 2.60 Å and its highest filled level lies about 0.3 eV above the valence band). Further sites were relaxed only with that potential, which puts O1, O5 and O4 higher, though it can misrank them."]}, "run_times": {"this_property": ["The learned potential PET-OMat, relaxations of a supercell with a vacancy (101 atoms, 6 defect positions): 3.0 min on 16 vCPUs (AMD EPYC).", "r²SCAN relaxation in a fixed cell, 6 runs (4 k-points): from 35 s (102 atoms, 6 steps) to 53 s (101 atoms, 8 steps) on 16 vCPUs (AMD EPYC), summing to 4.2 min.", "r²SCAN single point, 15 runs: from 11 s (34 atoms, 48 k-points) to 45 s (101 atoms, 4 k-points, spin-polarised) on 16 vCPUs (AMD EPYC), summing to 8.3 min.", "r²SCAN single point (34 atoms, 12 k-points): 11 s on 4 vCPUs (AMD EPYC).", "Together these used 4.1 vCPU-hours.", "Its runs, timed or not, include those on the perfect crystal, but not any shared ones behind its element's energy."]}}